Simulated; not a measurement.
{"material": "amorphous Sn₄₆In₃₂Zn₂₂ oxide", "family": "amorphous oxide semiconductors", "design": {"base": "Sn", "second": "In", "second_percent": 32, "third": "Zn", "third_percent": 22, "fourth": null, "fourth_percent": 0}, "nominal_atomic_percent": {"In": 12.21, "O": 61.83, "Sn": 17.56, "Zn": 8.4}, "method": "One cell of this glass, which learned potentials quenched from the melt and DFT then relaxed. One cell's values scatter about the glass's. Springs kept the hot anions from pairing. So fast a quench leaves more disorder than a real glass has, and the composition may really crystallise or unmix. VASP then calculated the cells in r²SCAN+rVV10 at one k-point, without spin. A cell counts as relaxed if no force is over 0.15 eV/Å. A learned potential proposes how the ions follow a strain or a field, and directions in which it slides are pinned. That can leave one cell's modulus a fifth too high. The moduli are Voigt's averages, an upper bound. Neighbours are counted within 1.32 times the cation's usual distance to its three nearest anions, and their means are over the cations. The mean bond length averages each kind of bond's median. The formation energy is from the elements' crystals and molecules, whose runs had their own cutoff and k-meshes, with no correction. The electrons' responses are plain r²SCAN's. ε∞ is from our DFT code, by perturbation theory on a 3×3×3 mesh, with the cells as VASP had relaxed them. The ions' part of κ is VASP's, with Born charges from a finite field at one k-point. The spectrum is VASP's, of independent electrons on a 3×3×3 mesh, with the empty bands raised by HSE06's shift. Tauc's line is fitted where α is 30,000 to 200,000 per cm, and no gap is given where it ends well below the cells' lowest transitions. The index is at 633 nm, from our DFT code's ε∞, with that spectrum's dispersion.", "check_against_measurements": {"summary": "Against measurements on dense films and bulk glasses of oxides and oxynitrides, this method's mean error, and its root-mean-square error in a change, were: density 1% low and 5% (45 cases); Young's modulus 18% low and 21% (29 cases); index 1% high and 3% (34 cases); dielectric constant κ 3% low and 37% (76 cases); Tauc gap 13% low and 23% (31 cases, and 1 with no value). Over amorphous materials of all sorts, they were 1% high and 2% for 50 bond lengths, and 1% high and 13% for 53 coordination numbers. No formation energy or thermal conductivity was compared. Those cases had ε∞ from VASP's finite field at one k-point, so the index and κ with our DFT code's ε∞ haven't been compared with measurements.", "properties": {"density": {"bar": "met", "least_change_taken_as_resolved": "12%"}, "Young's modulus": {"bar": "missed, with an error in a change of 21% (23% among films), against a bar of 11% and 64% for predicting no change", "least_change_taken_as_resolved": "26%"}, "refractive index": {"bar": "missed, with an error in a change of 4.1% among films, against a bar of 3.5% and 19% for predicting no change", "least_change_taken_as_resolved": "7%"}, "dielectric constant κ": {"bar": "missed, with an error in a change of 37% (45% among films), against a bar of 15% and 90% for predicting no change", "least_change_taken_as_resolved": "57%"}, "mean bond length": {"bar": "missed, with an error in a change of 2.7% among films, against a bar of 2% and 22% for predicting no change", "least_change_taken_as_resolved": "4%"}, "mean coordination number": {"bar": "missed, with an error in a change of 13% (15% among films), against a bar of 10% and 69% for predicting no change", "least_change_taken_as_resolved": "17%"}}}, "atoms_in_the_cell": {"In": 12, "O": 60, "Sn": 17, "Zn": 8}, "density_g_per_cm3": 6.623, "youngs_modulus_gpa": 117.297, "mean_coordination": 5.541, "mean_bond_length_angstrom": 2.086, "formation_energy_ev_per_atom": -1.727, "static_dielectric_constant": 16.711, "refractive_index": 2.212, "bulk_modulus_gpa": 118.977, "shear_modulus_gpa": 43.909, "electronic_dielectric_constant": 4.519, "hse06_gap_between_levels_at_gamma_ev": 2.033, "failures": [], "structure_from_the_learned_potential": {"cubic_cell_side_angstrom": 10.696, "positions_angstrom": {"In": [[5.46, 10.133, 6.524], [5.999, 2.757, 7.213], [3.475, 9.944, 3.984], [10.377, 6.503, 7.102], [3.191, 2.529, 9.513], [5.092, 6.085, 9.368], [2.177, 5.933, 10.005], [1.181, 4.094, 3.824], [7.997, 8.915, 8.533], [1.858, 9.955, 9.425], [1.664, 8.446, 1.634], [10.524, 1.613, 8.466]], "O": [[7.051, 3.139, 9.001], [5.196, 6.103, 4.833], [1.299, 0.299, 7.639], [1.963, 10.545, 2.54], [3.818, 9.874, 8.367], [1.522, 2.842, 8.127], [9.469, 10.162, 7.687], [4.279, 1.909, 7.932], [7.931, 8.636, 2.689], [3.144, 9.308, 0.263], [1.047, 8.326, 7.985], [7.599, 0.608, 1.324], [10.215, 5.485, 3.241], [10.587, 8.679, 2.762], [6.141, 6.321, 2.292], [7.805, 6.342, 4.647], [6.38, 5.706, 7.698], [10.16, 7.821, 5.516], [2.459, 2.353, 3.334], [6.631, 10.461, 9.058], [3.924, 6.01, 0.576], [3.512, 4.563, 8.835], [0.456, 4.744, 5.815], [7.911, 0.645, 3.965], [0.705, 3.573, 1.649], [4.961, 0.855, 3.039], [5.502, 9.338, 4.432], [8.422, 8.842, 10.662], [10.276, 0.96, 2.061], [3.407, 7.276, 9.006], [0.854, 6.645, 0.678], [5.67, 9.035, 1.396], [6.076, 7.991, 9.776], [2.647, 6.303, 6.266], [9.189, 1.106, 10.016], [3.867, 0.724, 5.475], [1.548, 1.219, 10.332], [5.172, 3.592, 2.803], [4.85, 8.136, 6.682], [5.209, 1.136, 10.603], [8.946, 6.64, 1.376], [2.724, 5.26, 3.266], [5.548, 3.519, 5.38], [9.208, 2.232, 6.99], [10.326, 0.133, 5.207], [0.311, 9.335, 0.067], [7.354, 8.692, 6.583], [3.278, 2.88, 0.849], [7.914, 3.607, 4.33], [6.762, 0.964, 6.547], [8.808, 5.031, 7.058], [8.302, 3.45, 1.61], [2.227, 9.142, 5.66], [6.891, 5.664, 10.448], [3.151, 8.026, 3.102], [9.653, 4.518, 10.032], [0.967, 5.551, 8.377], [9.06, 7.041, 8.766], [2.742, 3.243, 5.701], [10.301, 2.681, 4.19]], "Sn": [[6.582, 10.161, 2.972], [9.817, 4.784, 1.302], [2.976, 8.044, 7.247], [9.328, 7.313, 3.584], [7.146, 7.458, 0.924], [7.179, 1.419, 10.07], [1.627, 1.746, 1.6], [8.082, 5.089, 8.951], [4.963, 9.67, 10.111], [2.159, 4.519, 7.132], [0.321, 9.528, 6.481], [9.417, 3.7, 5.709], [4.184, 2.453, 4.393], [6.43, 4.907, 3.79], [9.414, 10.354, 0.787], [6.431, 7.02, 6.09], [8.739, 2.155, 3.004]], "Zn": [[4.934, 2.028, 1.549], [4.502, 7.329, 1.96], [2.656, 1.471, 6.835], [8.558, 0.529, 6.044], [3.319, 6.551, 4.485], [3.671, 4.563, 1.812], [0.268, 10.421, 3.549], [10.052, 7.467, 10.425]]}}, "structure_relaxed_by_dft": {"cubic_cell_side_angstrom": 10.695, "positions_angstrom": {"In": [[5.443, 10.159, 6.562], [5.997, 2.8, 7.201], [3.474, 9.941, 3.991], [10.379, 6.502, 7.115], [3.226, 2.517, 9.519], [5.094, 6.088, 9.359], [2.184, 5.907, 10.011], [1.173, 4.097, 3.82], [7.995, 8.903, 8.529], [1.849, 9.96, 9.42], [1.669, 8.445, 1.628], [10.539, 1.679, 8.498]], "O": [[7.044, 3.143, 9.004], [5.187, 6.113, 4.824], [1.275, 0.318, 7.643], [1.965, 10.544, 2.533], [3.811, 9.885, 8.362], [1.551, 2.854, 8.142], [9.455, 10.153, 7.69], [4.294, 1.911, 7.916], [7.937, 8.623, 2.702], [3.141, 9.318, 0.263], [1.041, 8.324, 7.991], [7.579, 0.616, 1.311], [10.199, 5.473, 3.247], [10.618, 8.647, 2.79], [6.148, 6.304, 2.286], [7.806, 6.346, 4.653], [6.376, 5.694, 7.68], [10.158, 7.817, 5.528], [2.442, 2.351, 3.344], [6.623, 10.453, 9.053], [3.932, 6.018, 0.574], [3.544, 4.557, 8.83], [0.467, 4.742, 5.819], [7.896, 0.647, 3.967], [0.693, 3.56, 1.64], [4.955, 0.842, 3.035], [5.504, 9.329, 4.451], [8.411, 8.848, 10.659], [10.264, 0.957, 2.055], [3.393, 7.274, 9.011], [0.867, 6.643, 0.678], [5.676, 9.028, 1.393], [6.072, 7.983, 9.765], [2.654, 6.305, 6.268], [9.175, 1.112, 9.995], [3.869, 0.725, 5.474], [1.544, 1.221, 10.328], [5.181, 3.583, 2.792], [4.851, 8.144, 6.7], [5.182, 1.141, 10.581], [8.957, 6.635, 1.352], [2.722, 5.254, 3.254], [5.543, 3.531, 5.361], [9.23, 2.238, 6.997], [10.307, 0.123, 5.199], [0.307, 9.342, 0.072], [7.353, 8.7, 6.577], [3.275, 2.878, 0.852], [7.916, 3.611, 4.33], [6.753, 0.994, 6.547], [8.807, 5.03, 7.058], [8.299, 3.448, 1.61], [2.222, 9.146, 5.666], [6.894, 5.659, 10.443], [3.154, 8.031, 3.099], [9.651, 4.445, 10.016], [0.981, 5.545, 8.379], [9.062, 7.026, 8.779], [2.759, 3.244, 5.701], [10.3, 2.671, 4.191]], "Sn": [[6.581, 10.147, 2.984], [9.813, 4.778, 1.289], [2.971, 8.044, 7.249], [9.34, 7.312, 3.601], [7.155, 7.451, 0.925], [7.159, 1.422, 10.056], [1.624, 1.74, 1.602], [8.087, 5.08, 8.952], [4.959, 9.662, 10.108], [2.178, 4.519, 7.129], [0.31, 9.534, 6.487], [9.422, 3.703, 5.708], [4.181, 2.447, 4.383], [6.426, 4.907, 3.795], [9.401, 10.375, 0.759], [6.423, 7.032, 6.081], [8.73, 2.153, 3.008]], "Zn": [[4.94, 2.019, 1.545], [4.508, 7.328, 1.964], [2.65, 1.459, 6.836], [8.549, 0.526, 6.07], [3.302, 6.558, 4.474], [3.691, 4.565, 1.802], [0.258, 10.412, 3.541], [10.064, 7.482, 10.423]]}}, "run_times": ["r²SCAN response to a field in our DFT code, 4 runs (97 to 102 atoms): 30 to 32 s each on one H100."]}